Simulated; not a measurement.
{"formula": "CuCr2(P2O7)2", "space_group": "P2_1/c", "property": "relaxed structure and formation energy", "method": {"name": "r²SCAN+U (U = 3 eV on Cu and 1 eV on Cr)", "program": "dft", "known_error": "On oxides, oxysalts and halides of mono- and divalent Cu in our tests, each left out of the fit of its elements' energies, it missed measured formation enthalpies by 0.02 eV per atom on average. Its competing phases and elements may have used any of our builds. Put on one zero, their energies agreed within 0.13 meV per atom in nine of ten, but about one magnetic run in fifty ended in another state."}, "notes": ["A learned potential took the relaxation's first steps, and DFT finished it. No distortion of lower symmetry was looked for, except any that an order of spins or orbitals brings, so the crystal may be unstable against one.", "The hull is built from a list of measured and predicted phases of these elements, in the same method. Most of those were relaxed by a learned potential and then loosely by DFT, which in a few left the potential's cell as it was.", "The energies of the metals with a U, and of O₂, F₂ and Cl₂, each have a shift that is fitted to measured formation enthalpies.", "A label such as P1 counts that element's sites, in the structure's order.", "The formation energy is relative to Cu's fitted energy, Cr's fitted energy, black P (measured enthalpies usually start from red P or else from white P, which lies higher) and O₂'s fitted energy.", "Our list of phases has no other structure of this formula, so none was compared.", "Its gap is called direct or indirect in the zone of the magnetic cell, which is twice as large as the crystal's primitive cell and folds its bands.", "In our tests on ten oxides and oxychlorides of divalent Cu, the gap in r²SCAN with a U missed measured ones by 0.4 eV on average, and was from 1.0 too narrow to 0.4 too wide.", "r²SCAN+U can choose the wrong magnetic order, or give one to a crystal that really has none."], "caution": "Some of these results are doubtful; see the notes after them.", "structure": {"cell": {"a": 6.565, "b": 5.137, "c": 16.544, "beta": 111.15}, "sites": [["Cu", "2a", 0, 0, 0], ["Cr", "4e", 0.2111, 0.2449, 0.8841], ["P", "4e", 0.1146, 0.2532, 0.6698], ["P", "4e", 0.4564, 0.2232, 0.5965], ["O", "4e", 0.0225, 0.5394, 0.8859], ["O", "4e", 0.0451, 0.5187, 0.6213], ["O", "4e", 0.1229, 0.2223, 0.2603], ["O", "4e", 0.2615, 0.2, 0.0127], ["O", "4e", 0.3592, 0.222, 0.6725], ["O", "4e", 0.3645, 0.5798, 0.3801], ["O", "4e", 0.4757, 0.0531, 0.4108]], "relaxed_in": "r²SCAN+U (U = 3 eV on Cu and 1 eV on Cr)", "before_relaxation": {"source": "a guess, made by putting other elements into another crystal's structure, and relaxing or resizing it with learned potentials", "space_group": "P2_1/c", "cell": {"a": 6.65, "b": 5.217, "c": 16.75, "beta": 110.9}, "sites": [["Cu", "2a", 0, 0, 0], ["Cr", "4e", 0.2136, 0.2453, 0.8828], ["P", "4e", 0.1115, 0.2495, 0.6693], ["P", "4e", 0.4523, 0.231, 0.5941], ["O", "4e", 0.0217, 0.5312, 0.881], ["O", "4e", 0.0296, 0.5059, 0.6194], ["O", "4e", 0.1328, 0.2253, 0.26], ["O", "4e", 0.2608, 0.2051, 0.0103], ["O", "4e", 0.3474, 0.2276, 0.666], ["O", "4e", 0.3796, 0.5649, 0.3832], ["O", "4e", 0.4655, 0.0361, 0.4085]]}}, "values": {"formation_energy_eV_per_atom": -2.325, "energy_above_hull_meV_per_atom": 0, "band_gap_eV": 1.84, "gap_is_direct": true, "least_direct_gap_eV": 1.84, "density_g_per_cm3": 3.29, "volume_Å3_per_atom": 12.39, "magnetic_order": "antiferromagnetic", "kind_of_order_is_decided_in_this_method": true, "net_moment_μB_per_formula_unit": 0.0, "dimensions_of_bonding": 3, "is_polar": false, "nearest_neighbours_Å": {"P–O": 1.48, "Cr–O": 1.92, "Cu–O": 1.92}, "neighbours": {"Cu": "4 O (2 at 1.92 and 2 at 1.95 Å) [CuO₄ square, angles 83 to 97°]", "Cr": "6 O at 1.92 to 2.04 Å [CrO₆ octahedron, angles 79 to 96°]", "P1 and P2": "4 O at 1.48 to 1.60 Å", "O1, O3, O6 and O7": "1 P at 1.48 to 1.51 Å and 1 Cr at 1.92 to 1.96 Å (P–O–Cr 139 to 163°)", "O2 and O4": "1 P at 1.56 Å, 1 Cu at 1.92 to 1.95 Å and 1 Cr at 2.02 to 2.04 Å", "O5": "2 P at 1.60 Å (131° apart)"}, "shortest_distances_of_other_pairs_Å": {"Cu–Cr": 3.02}, "lowest_mixture_of_other_formulas": [{"formula": "Cr2P4O13", "space_group": "P2_1/c", "share_of_atoms": 0.452, "formation_energy_eV_per_atom": -2.445, "structure_is_from": "the Materials Project"}, {"formula": "CrPO4", "space_group": "Imma", "share_of_atoms": 0.286, "formation_energy_eV_per_atom": -2.47, "structure_is_from": "the Materials Project"}, {"formula": "Cu2P2O7", "space_group": "C2/c", "share_of_atoms": 0.262, "formation_energy_eV_per_atom": -1.918, "structure_is_from": "the Materials Project"}], "energy_above_that_mixture_meV_per_atom": -11}, "notes_on_the_results": {"notes": ["Through its 4 O, Cu shares edges with 2 Cr, and corners with 4 P. Through its 6 O, Cr shares an edge with 1 Cu, and corners with 6 P. Through its 4 O, each P shares corners with 1 Cu, 3 Cr and 1 P (P–O–P 131°).", "The relaxed crystal is itself among the listed phases, one built by analogy with a form of CuFe₂P₄O₁₄.", "Occupations of the d shells' natural orbitals, out of 1 for each spin, with U = 1 eV on Cr and 3 eV on Cu: Cu, majority 1.00 × 3, 0.99, 0.98 and minority 1.00 × 3, 0.98, 0.32; Cr, majority 0.98, 0.97 × 2, 0.27, 0.26 and minority 0.22, 0.21, 0.09 × 2, 0.08.", "The electrons with a U may settle in several states, and this is the lowest that a search found in this cell."]}, "run_times": {"relaxation_and_ground_state": ["The learned potential PET-OMat, first guess at the structure, which DFT may not use (42 atoms): 14 s on 4 vCPUs (AMD EPYC).", "r²SCAN+U single point, 30 runs: from 13 s (42 atoms, 24 k-points, light settings) to 55 s (84 atoms, 40 k-points, spin-polarised) on 16 vCPUs (AMD EPYC), summing to 13 min.", "r²SCAN+U search for the lowest filling of the orbitals (42 atoms, 9 k-points, spin-polarised, light settings): 16 min on 4 vCPUs (AMD EPYC).", "r²SCAN+U search for the lowest filling of the orbitals (84 atoms, 4 k-points, spin-polarised, light settings): 30 s on 16 vCPUs (AMD EPYC).", "r²SCAN+U relaxation (42 atoms, 24 k-points, spin-polarised, 6 steps): 37 s on 16 vCPUs (AMD EPYC).", "r²SCAN+U single point with band energies, 2 runs (84 atoms, 40 k-points, spin-polarised): 2.0 min (bands at 30 k-points) and 2.2 min (bands at 39 k-points) on 16 vCPUs (AMD EPYC).", "Together these used 5.9 vCPU-hours."]}}